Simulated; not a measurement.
{"formula": "SbOCl", "space_group": "C2/m", "property": "effective masses", "method": {"name": "r²SCAN+rVV10 without spin–orbit coupling or phonons, as the bare bands' conductivity masses, averaged over each edge's carriers at 300 K", "program": "The DFT code and BoltzTraP2 26.3.1", "known_error": "In our tests against HSE06 with spin–orbit coupling, r²SCAN's mean masses were 8% off for the electrons of 12 semiconductors and 13% off for the holes of nine, which were mostly too light."}, "notes": ["A carrier's mass is the harmonic mean over directions.", "The distance to the next band is the least at one k-point, among the states within 0.1 eV of the edge.", "Spin–orbit coupling on its heavy atoms can change the masses markedly.", "Coordinates of k are in the reciprocal axes of the conventional cell.", "The remaining notes are on the crystal's structure and ground state.", "The gap in r²SCAN+rVV10 is typically 20 to 30% too narrow, by our tests."], "structure": {"cell": {"a": 10.525, "b": 4.112, "c": 7.404, "beta": 115.35}, "sites": [["Sb", "4i", 0.2122, 0, 0.3046], ["O", "4i", 0.2876, 0, 0.6029], ["Cl", "4i", 0.0367, 0, 0.7743]], "relaxed_in": "r²SCAN+rVV10", "starting_structure": "a calculated one from the Alexandria database"}, "values": {"electron_mass_mₑ": 0.87, "electron_masses_by_direction_mₑ": {"along b": 0.52, "at 12° from the normal to the bc plane": 0.73, "at 12° from c": 5.4}, "electron_density_of_states_mass_mₑ": 2.5, "effective_density_of_conduction_states_at_300_K_per_cm3": 9.8e+19, "conduction_bottom_at": "near k = (0, 0.57, 0)", "distance_to_the_next_conduction_band_eV": 0.49, "hole_mass_mₑ": 1.2, "hole_masses_by_direction_mₑ": {"at 2° from a": 0.62, "along b": 1.1, "at 2° from the normal to the ab plane": 18}, "hole_density_of_states_mass_mₑ": 2.3, "effective_density_of_valence_states_at_300_K_per_cm3": 8.5e+19, "valence_top_at": "zone-boundary point k = (1, 0, −0.5)", "distance_to_the_next_valence_band_eV": 1.15}, "ground_state": {"method": "r²SCAN+rVV10", "program": "dft", "energy_above_hull_meV_per_atom": 53, "magnetic_order": "none"}, "notes_on_the_results": {"notes": ["The remaining notes are on the crystal's structure and ground state.", "The crystal lies 53 meV per atom above another structure of this formula, one from the Materials Project in space group P2_1/c, whose strongest bonds, judged by their lengths, form a three-dimensional network."]}, "run_times": {"this_property": ["r²SCAN+rVV10 single point with band energies, 2 runs (6 atoms, 72 k-points): 9 s (bands at 2 k-points) and 14 s (bands at 116 k-points) on 4 vCPUs (Intel Xeon).", "r²SCAN+rVV10 single point with band energies, 4 runs (6 atoms, 72 k-points): from 5 s to 10 s (both of those: bands at 320 k-points) on 16 vCPUs (Intel Xeon), summing to 28 s.", "BoltzTraP2, band interpolation and Boltzmann transport (6 atoms, 2 bands, 610 irreducible k-points): 12 s on 4 vCPUs (AMD EPYC).", "Together these used 9.8 vCPU-minutes."]}}